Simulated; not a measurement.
{"material": "amorphous Ge₄₄Sb₂₀As₆Te₃₀", "nominal_atomic_percent": {"As": 6.0, "Ge": 44.0, "Sb": 20.0, "Te": 30.0}, "how_its_cells_were_made": "A learned potential (a NEP) cooled 6 melts of about 100 atoms (starting temperature 1200 K) at 0.7 K/ps, under 0.3 GPa, and another, PET-MAD, annealed them. VASP, in r²SCAN+rVV10 without spin, then relaxed each glass's atoms and volume at 0 K. The melts were cooled under a load, which was chosen to bring six trial glasses near their measured densities. So fast a quench leaves more disorder than a real glass has, and the composition may really crystallise or unmix.", "cell": "Number 1 of 6. One cell's values scatter about the glass's.", "atoms_in_the_cell": {"As": 6, "Ge": 44, "Sb": 20, "Te": 30}, "structure": {"method": "A learned potential's quench, last relaxed in r²SCAN+rVV10 by our DFT code.", "cubic_cell_side_angstrom": 14.33, "positions_angstrom": {"As": [[9.24, 12.78, 4.27], [11.49, 5.03, 0.87], [4.76, 9.62, 1.86], [13.86, 9.67, 10.0], [8.6, 13.43, 6.56], [7.48, 9.41, 6.0]], "Ge": [[3.34, 5.89, 0.55], [4.94, 3.13, 5.47], [2.87, 4.06, 4.29], [6.58, 8.11, 2.64], [2.57, 11.66, 10.92], [13.39, 13.07, 2.54], [14.19, 10.74, 3.4], [8.02, 11.23, 7.5], [1.22, 9.82, 11.8], [0.25, 11.04, 13.74], [13.44, 9.82, 1.22], [2.04, 6.52, 4.0], [11.07, 5.33, 9.14], [5.62, 4.5, 9.41], [4.89, 0.86, 4.48], [1.4, 14.01, 11.04], [13.41, 1.66, 5.43], [3.78, 3.9, 1.94], [2.52, 2.26, 0.64], [7.4, 14.02, 11.46], [8.74, 0.77, 3.6], [7.65, 4.5, 2.34], [8.33, 9.59, 3.65], [10.99, 13.2, 7.6], [12.26, 9.27, 11.81], [2.28, 10.21, 4.04], [6.0, 3.05, 1.39], [10.76, 8.91, 3.12], [7.03, 11.6, 11.36], [4.96, 4.28, 11.88], [2.58, 0.27, 3.7], [5.42, 9.31, 13.79], [11.75, 5.23, 3.28], [1.08, 2.27, 4.03], [9.59, 3.56, 1.08], [4.65, 8.44, 6.53], [6.2, 10.7, 9.18], [6.54, 2.98, 13.29], [13.11, 2.56, 7.69], [7.53, 6.56, 0.98], [11.57, 3.04, 4.46], [11.67, 0.69, 11.1], [4.39, 2.92, 7.91], [6.48, 0.94, 2.57]], "Sb": [[3.09, 13.98, 1.14], [9.21, 3.12, 12.75], [0.47, 2.9, 9.72], [10.24, 7.32, 0.33], [5.46, 6.52, 13.4], [8.35, 7.19, 7.43], [4.33, 6.83, 8.8], [1.18, 5.4, 13.31], [4.34, 0.35, 8.75], [5.11, 13.23, 6.31], [9.89, 8.67, 10.8], [6.86, 11.8, 3.58], [2.51, 7.42, 11.61], [10.99, 7.92, 8.31], [13.1, 7.76, 13.83], [12.18, 11.78, 12.79], [2.54, 8.12, 1.73], [2.55, 3.02, 12.36], [0.71, 7.33, 9.34], [7.22, 4.62, 5.05]], "Te": [[9.6, 11.37, 9.74], [0.55, 13.59, 14.29], [13.91, 6.67, 3.05], [13.4, 5.46, 10.66], [3.63, 10.74, 8.63], [9.28, 2.37, 5.64], [12.3, 4.83, 6.73], [10.8, 1.41, 2.09], [0.1, 2.64, 1.62], [7.93, 10.18, 13.41], [8.2, 4.4, 9.27], [2.31, 12.62, 5.51], [9.24, 6.01, 12.27], [5.31, 0.73, 12.64], [9.66, 14.2, 12.78], [12.69, 2.54, 12.53], [6.75, 8.11, 9.73], [13.24, 13.01, 10.34], [5.25, 6.72, 4.43], [12.67, 13.49, 5.39], [1.45, 0.24, 8.35], [9.94, 6.68, 4.49], [2.14, 4.3, 7.78], [4.5, 11.64, 12.71], [10.84, 1.45, 8.64], [6.86, 13.15, 1.1], [7.45, 0.61, 9.12], [1.89, 8.29, 5.99], [12.35, 9.91, 5.11], [11.36, 11.57, 1.45]]}}, "density": {"method": "The volume that VASP's r²SCAN+rVV10 gave after the learned potential's quench.", "known_error": "It was about 4% under the measured density in 32 chalcogenide glasses and films.", "g_per_cm3": 5.59}, "thermal_conductivity": {"method": "Calculated by the harmonic theory of Allen and Feldman, in r²SCAN+rVV10 without spin, by our plane-wave PAW DFT code. That relaxed the cell's atoms again at its volume, to 0.003 eV/Å, and found its force constants by perturbation theory, at 300 eV and Γ. They were interpolated to 4×4×4 wavevectors. The long-ranged forces of the Born charges are left out in this cell, where the filled and empty levels at that k-point, which may be a defect's, lie within 0.5 eV, and the levels there are smeared by 0.05 eV. A mode's diffusivity sums its couplings to the others by the heat flux, and we gave that sum's delta function a Gaussian's standard deviation of 0.38 meV, which is four spacings of the lower half of the modes. The modes have Bose–Einstein statistics, and the structure is frozen at every temperature. Anharmonicity, the long free paths of sound waves, any electrons' heat and a film's interfaces are left out.", "known_error": "It usually reads low, and it failed its check on changes. For about 35 chalcogenide glasses and films at room temperature, it gave a median of about 0.75 of the measured value, and 0.6 to 1.15 for eight in ten. Most bulk selenides read about 0.7, as did Ge₂Sb₂Te₅, the best-measured film, while one laboratory's films and two Te-rich glasses mostly read high. It followed the changes among bulk Ge–Ga–Se glasses, but among like tellurides it did worse than assuming none. Other temperatures are unchecked, and many such glasses soften or crystallise below 600 K.", "at_300_k_w_per_m_k": 0.181, "along_x_y_and_z_at_300_k_w_per_m_k": [0.178, 0.182, 0.183], "by_temperature_w_per_m_k": {"100 K": 0.166, "150 K": 0.175, "200 K": 0.179, "250 K": 0.18, "300 K": 0.181, "400 K": 0.182, "500 K": 0.183, "600 K": 0.183}}, "run_times": ["r²SCAN+rVV10 relaxation, perturbation theory and Allen–Feldman sums in our DFT code (100 atoms): 1,066 s on 16 vCPUs (AMD EPYC)."]}